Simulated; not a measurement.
{"film": "amorphous In–Ga oxide (In:Ga = 1:5)", "defect": "an oxygen vacancy", "method": "Plane-wave PAW DFT in VASP 6.6.1, with the potentials In_d, Ga_d_GW, Zn, O and H, at 450 eV, in a periodic amorphous cell of about 72 metal atoms, made self-consistent at the one k-point (¼, ¼, ¼). Each run begins with a rough one in PBEsol, which in a charged cell gives a BRMIX warning, as it starts from neutral atoms. Every run is a single point at a structure that r²SCAN relaxed in our DFT code, in a cell that a learned potential had quenched. A defect's structure is a minimum from a search about one site. It needn't be the lowest there, nor its charge the stable one. The cell has one defect for about 100 O, and a uniform background cancels any charge. Its O are matched to the perfect film's by the least movement, which also names any vacant site, and a distance from the defect is from the nearest of that site and its H. r²SCAN and LAK are meta-GGAs, and HSE06 is a screened hybrid. A shift is a core electron's binding energy, as XPS sees it, less its element's mean in the perfect cell. An initial-state shift has no hole, and is that of the depth of r²SCAN's 1s level, for the metals too. A shift with the hole comes from the cost in total energy of taking an electron from one atom's O 1s, In 3d, Ga 2p or Zn 2p shell and out of the cell, while the valence electrons relax, without spin, and the atoms and the other core electrons are held. That cost less the 1s level's depth is set against its mean over eight O, or two atoms of that metal, drawn at random from the perfect cell, and the difference is added to the initial-state shift. A defect's cell is aligned with the perfect one on the levels of the half of the atoms that lie furthest from the defect. The atoms described are any hydroxyl's O, the nearest metal to any H on metal and, where electrons are trapped, the nearby metal or pair of metals whose spheres gain most s electrons in r²SCAN. Beside an H, those must also match the metals that hold the electrons in our DFT code. If that leaves no O or no metal, the most changed one is added, which is that within 4 Å whose 1s level the defect moves most, up or down. In, Ga and Zn count as bonded to O within 2.65, 2.35 and 2.5 Å, and to H within 2.45, 2.2 and 2.25, and H to O within 1.3.", "film's_making": "The film is modelled by 8 cubic, periodic and stoichiometric cells of 180 atoms, with no surface and no hydrogen of their own. A learned potential cooled each from a melt, at 10 K/ps from 1,900 to 700 K, at no pressure. r²SCAN relaxed the cells to zero pressure, though a cube keeps a shear stress of about 1 GPa, and aged them: it put a vacancy (neutral, and +2) or a proton at each O, or a hydride beside each metal atom, relaxed, undid that and relaxed again, and kept any form that was over 0.04 eV lower with no O–O or metal–metal bond. A wider search can still find lower ones. A sputtered or ALD film isn't made so, and its structure may differ.", "known_errors": "An initial-state shift can have the wrong sign beside a defect: in our first 450 or so defects, r²SCAN's hole added 0.4 to 1.0 eV at a hydroxyl, and took 0.3 to 1.0 eV from a metal with trapped electrons, 0.2 ± 0.1 from a hydride's metal and 0.1 ± 0.2 from an O beside a vacancy. Beside a charged defect that was alone, with no free carriers, the shifts would be roughly 0.2 eV higher for each positive charge and lower for each negative one, which can be 100% of them, and that isn't added. The few drawn atoms leave the zero of the shifts with a hole unsure by about 0.04 eV, or 8% of a shift of 0.5 eV. In five defects' cells, a cutoff of 600 eV or four k-points moved r²SCAN's shifts by at most 0.01 eV, or 2% of their mean size. Between gases, such shifts were within about 5% of those of PySCF with all electrons, though each metal had only two or three gases. No larger cell was tried, and no second code has repeated a film.", "lab_check": "Against hydroxyls' measured O 1s shifts in eight crystalline hydroxides and oxyhydroxides, r²SCAN's were 14% (0.16 eV) off on average, mostly too small, which passes our bar of 25%. LAK's and HSE06's were 12% off. In amorphous InGaZnO₄, ZnGa₂O₄ and ZnAl₂O₄, seven separations of O 1s from a metal's line, less the same in that metal's own oxide, were 92% (0.23 eV) off in r²SCAN, which misses that bar, though the sources themselves scatter by 0.1 to 0.3 eV. The shifts of metal–metal bonds in GaSe and InSe had the right sign and were 33% too small, but are too few for a test. No shift at a vacancy or a hydride was checked.", "series": "XPS shifts: oxygen vacancies in amorphous In–Ga oxide (In:Ga = 1:5)", "cell": {"name": "cell 5, site 119", "atoms_with_no_defect": "In12 Ga60 O108", "side_Å": 12.96, "film's_density_g/cm³": 5.5}, "charge": "+2", "metals_about_the_vacant_site_in_the_perfect_film": "InGa2", "atoms_within_4_Å_of_the_defect_or_described_below,_by_their_numbers_in_this_cell,_xyz_in_Å": "the vacant site: 0.00 0.00 0.00; Ga 51: -0.91 1.66 -0.82; O 137: -2.18 0.21 -0.50; In 6: -1.66 -0.91 1.29; O 130: 0.73 2.33 -1.12; O 107: -1.04 0.81 2.55; O 158: -0.06 -1.68 2.37; O 113: 1.67 0.62 2.38; Ga 69: 2.76 -0.32 1.27; O 94: 3.02 0.38 -0.46; O 117: 0.98 0.06 -2.99; O 122: -1.76 2.65 0.53; O 109: -2.17 -2.63 0.11; Ga 28: 0.30 -0.18 3.52; In 8: 2.49 1.62 -2.03; O 161: 3.06 -1.94 0.53; Ga 61: -1.07 2.66 2.29; O 128: -1.09 -2.41 -2.57; Ga 65: -0.40 -0.98 -3.55; O 172: -1.65 2.44 -2.31; In 11: -2.89 -1.74 -1.66", "atoms": [{"line": "O 1s of atom 137", "is": "the most changed O within 4 Å", "neighbours_(and_how_many_O_each_metal_has)": "Ga at 1.96 Å (4 O), Ga at 1.97 Å (4 O), In at 2.18 Å (5 O), In at 2.38 Å (6 O)", "from_the_defect_Å": 2.25, "in_the_perfect_film": "Ga at 1.81 Å (4 O), In at 2.15 Å (6 O), In at 2.15 Å (6 O)", "moved_from_there_Å": 0.45, "initial-state_shift_in_r²SCAN_eV": 1.49, "of_which_the_change_from_the_perfect_film_eV": 1.59, "shift_with_the_hole_eV": {"r²SCAN": 1.1, "LAK": 1.1, "HSE06": 1.16}}, {"line": "In 3d of atom 6", "is": "the most changed metal within 4 Å", "neighbours": "O at 2.06, 2.08, 2.15, 2.18 and 2.23 Å; nearest metal Ga at 3.06 Å", "from_the_defect_Å": 2.29, "in_the_perfect_film": "O at 2.10, 2.13, 2.14, 2.15, 2.21 and 2.36 Å; nearest metal Ga at 3.14 Å", "moved_from_there_Å": 0.16, "initial-state_shift_in_r²SCAN_eV": 0.65, "of_which_the_change_from_the_perfect_film_eV": 0.74, "shift_with_the_hole_eV": {"r²SCAN": 0.64, "LAK": 0.64, "HSE06": 0.68}}], "other_atoms_within_4_Å": {"columns": "the atom (and its neighbours), its distance from the defect in Å, its initial-state shift in r²SCAN, and the change in that from the perfect film, in eV", "rows": ["Ga 51 (4 O) 2.06 0.46 0.58", "O 130 (In2Ga) 2.69 -0.40 0.49", "O 107 (InGa2) 2.87 0.03 0.37", "O 158 (InGa2) 2.91 0.35 0.24", "O 113 (Ga3) 2.97 0.67 0.47", "Ga 69 (4 O) 3.05 0.56 0.70", "O 94 (InGa2) 3.08 -0.53 -0.08", "O 117 (InGa2) 3.15 -0.77 -0.03", "O 122 (Ga3) 3.23 0.55 0.14", "O 109 (In2Ga) 3.41 -0.01 0.40", "Ga 28 (5 O) 3.54 0.06 0.10", "In 8 (6 O) 3.60 -0.39 0.05", "O 161 (Ga3) 3.66 0.04 0.39", "Ga 61 (4 O) 3.67 0.26 0.25", "O 128 (InGa2) 3.69 -0.07 0.19", "Ga 65 (4 O) 3.70 -0.15 0.10", "O 172 (InGa2) 3.74 -0.12 0.16", "In 11 (6 O) 3.76 0.63 0.46"]}, "initial-state_shifts_in_r²SCAN_of_the_cell's_107_O": {"mean_change_from_the_perfect_film_of_the_12_within_4_Å_eV": 0.36, "greatest_eV": {"here": 1.49, "at_the_same_sites_in_the_perfect_film": 0.7}, "number_over_+0.8_eV": {"here": 3, "at_the_same_sites_in_the_perfect_film": 0}}, "rough_addition_to_the_shifts_beside_the_defect_if_it_were_alone,_with_no_background_or_free_carriers,_as_a_point_charge_in_the_film's_calculated_static_permittivity_eV": 0.44, "mean_seconds_for_one_hole_on_16_vCPUs,_with_the_last_two_starting_from_r²SCAN's_orbitals": {"the start in PBEsol": 288, "r²SCAN": 440, "LAK": 528, "HSE06": 2744}, "run_times": ["r²SCAN ground state, with core levels and field gradients, in VASP, 2 runs (179 to 180 atoms): 542 to 736 s each on 16 vCPUs (AMD EPYC, Intel Xeon).", "single points with a core hole in r²SCAN, then LAK, then HSE06, in VASP, 2 runs (179 atoms): 3,836 to 4,167 s each on 16 vCPUs (AMD EPYC).", "LAK ground state, with core levels and field gradients, in VASP (179 atoms): 842 s on 16 vCPUs (Intel Xeon).", "HSE06 ground state, with core levels and field gradients, in VASP (179 atoms): 2,989 s on 16 vCPUs (AMD EPYC)."]}